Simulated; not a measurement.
{"material": "amorphous Sr₀.₈Si₀.₂O₁.₂ on monolayer MoS₂", "family": "amorphous insulators on monolayer channels", "design": {"channel": "MoS2", "host": "Sr", "guest": "Si", "share": 0.2, "nitrogen": 0}, "what": "one periodic stack of amorphous Sr₀.₈Si₀.₂O₁.₂ and monolayer MoS₂, with two interfaces", "formula": "Mo12Sr40H8O64S24Si10", "method": "A stack is periodic, with one perfect trigonal prismatic sheet of 12 formula units between the two faces of a film of the insulator. The film was melted and quenched alone by the learned potential PET-MAD, with every mass set to 25 u, and four hydrogens on each face, which extra anions balance (two H₂O in an oxide). Restraints kept it within 21 Å, the anions apart, and each hydrogen on an anion near its face. That potential, with D3's dispersion, laid the sheet on the film and set the stack's height. Then r²SCAN+rVV10 relaxed its atoms for up to about eight steps at Γ, and r²SCAN at one other k-point lined up the sheet and the film's middle by the potentials at their atoms. The insulator's edges are medians over 6 cells of the glass alone, which PET-MAD quenched and r²SCAN relaxed. They are from PBE0 with 1/ε∞ of exact exchange, in one snapshot of PET-MAD's zero-point and 300 K vibrations. The sheet is cut from the 2H crystal, as r²SCAN+rVV10 relaxes that. Its edges are the free sheet's in HSE06, each moved as spin–orbit coupling moves r²SCAN's. The code is our DFT code, but for the crystal, the spin–orbit shifts and the glass's ε∞, which are VASP's.", "check_against_measurements": {"summary": "This method failed its check, against 20 barriers for holes by photoemission on MoS₂ and WS₂ of one or more layers. A change of insulator was 1.31 eV off (root mean square), where 0.5 was allowed and predicting no change gives 1.28. The values were 1.0 eV off, and the worst, one each of TiO₂ and ZnO, 2.5 eV. Three changes of channel on silica were 0.95 eV off, against 0.57. Six conduction edges by internal photoemission were from 0.4 eV too low to 1.4 eV too high. These figures are from before hydrogen was tethered to the anions in the melt. The channel's gap, which the barrier for electrons subtracts, is unchecked, as are the density, the permittivity and the bonds.", "properties": {}}, "caveats": ["The barriers rest on the dipoles of the film's faces, which the potential and the assumed amount of hydrogen set, and the standard errors leave that out. The potential feels no long-range field, and nothing keeps a film unpolarised. So a stack's barriers are for the film's middle, between faces whose own can differ by 2 eV. An insulator that is grown on a sheet may meet it quite differently, and its screening of the sheet's gap isn't included.", "A stack has a gap if r²SCAN gives it over 0.3 eV at its one k-point. The others are averaged in, and the mean is unsound if they are the majority.", "By our own rule, a cell is partly crystallised if its cations' strongest Bragg peak is over half a perfect crystal's. Glassy ones have 0.15 to 0.4 of it, and some lie between.", "The hybrid's gaps of these glasses can miss those of real films by about 2 eV either way. Silica's is 9.9 eV against a measured 8.9 (Afanas'ev and Stesmans, 2000).", "The quick quench leaves defects in some films, such as molecules of water, or silicon with under four anions."], "this_stack": {"electron_barrier_ev": null, "hole_barrier_ev": null, "r2scan_gap_at_one_k_point_ev": 0.055}, "mean_of_all_stacks": {"electron_barrier_ev": null, "hole_barrier_ev": null, "percent_with_a_gap": 6.25}, "partly_crystallised": false, "strongest_bragg_peak_of_the_cations": 0.211, "closest_pair_across_without_hydrogen": {"atoms": "S–O", "angstrom": 2.99}, "hydrogens_on_no_anion": 0, "oxygens_with_two_or_more_hydrogens": 0, "silicons_with_under_four_anions": 0, "quench_ps": 14.1, "structure_from_learned_potential": {"lattice_angstrom": [[11.0, 0.0, 0.0], [-5.5, 9.526, 0.0], [0.0, 0.0, 26.94]], "sites_fractional": [["Mo", 0.1588, 0.6531, 0.0546], ["S", 0.8294, 0.3228, 0.9949], ["S", 0.8274, 0.3207, 0.1108], ["Mo", 0.3271, 0.9889, 0.0539], ["S", 0.9952, 0.6556, 0.9961], ["S", 0.9935, 0.657, 0.1107], ["Mo", 0.1617, 0.1557, 0.0535], ["S", 0.8285, 0.8204, 0.9946], ["S", 0.828, 0.8237, 0.1102], ["Mo", 0.3279, 0.4884, 0.0541], ["S", 0.9975, 0.1574, 0.9949], ["S", 0.9933, 0.1544, 0.1101], ["Mo", 0.4955, 0.821, 0.0533], ["S", 0.161, 0.4889, 0.9967], ["S", 0.1596, 0.4866, 0.1118], ["Mo", 0.4945, 0.3218, 0.0534], ["S", 0.1618, 0.9892, 0.9958], ["S", 0.1607, 0.9892, 0.1114], ["Mo", 0.6613, 0.6553, 0.0532], ["S", 0.3283, 0.3223, 0.996], ["S", 0.3285, 0.3217, 0.1114], ["Mo", 0.8307, 0.9888, 0.0514], ["S", 0.4936, 0.6544, 0.9955], ["S", 0.4953, 0.6561, 0.1116], ["Mo", 0.6627, 0.1561, 0.0523], ["S", 0.3235, 0.8183, 0.998], ["S", 0.3289, 0.8218, 0.1109], ["Mo", 0.8285, 0.4881, 0.0533], ["S", 0.4935, 0.1551, 0.9954], ["S", 0.4965, 0.156, 0.1106], ["Mo", 0.9948, 0.8228, 0.0532], ["S", 0.6611, 0.488, 0.9956], ["S", 0.6619, 0.4883, 0.1107], ["Mo", 0.9941, 0.3215, 0.0533], ["S", 0.6622, 0.9879, 0.9946], ["S", 0.6664, 0.9901, 0.1084], ["Si", 0.8079, 0.4164, 0.6986], ["Sr", 0.9101, 0.6343, 0.3994], ["O", 0.3995, 0.8097, 0.3296], ["O", 0.2706, 0.3802, 0.6126], ["O", 0.0325, 0.8784, 0.4382], ["O", 0.1176, 0.116, 0.4865], ["O", 0.8184, 0.0028, 0.7433], ["O", 0.4426, 0.9096, 0.9002], ["Sr", 0.6169, 0.8953, 0.371], ["Sr", 0.7171, 0.1674, 0.5912], ["O", 0.2501, 0.198, 0.7388], ["O", 0.5296, 0.5913, 0.871], ["O", 0.2359, 0.0583, 0.8194], ["Sr", 0.3022, 0.8455, 0.4138], ["O", 0.9026, 0.4411, 0.4587], ["Sr", 0.9787, 0.0627, 0.3326], ["O", 0.306, 0.0525, 0.4556], ["O", 0.8605, 0.7866, 0.6488], ["O", 0.5733, 0.1168, 0.3793], ["Sr", 0.7462, 0.6909, 0.3004], ["Sr", 0.9773, 0.8664, 0.8208], ["O", 0.489, 0.496, 0.3399], ["Sr", 0.7047, 0.7155, 0.7168], ["O", 0.8197, 0.5113, 0.3196], ["O", 0.1756, 0.134, 0.3913], ["Sr", 0.0952, 0.4649, 0.625], ["O", 0.3988, 0.0698, 0.7427], ["O", 0.1039, 0.921, 0.7384], ["O", 0.8635, 0.3478, 0.7427], ["O", 0.4641, 0.5188, 0.7756], ["Sr", 0.0657, 0.2759, 0.4327], ["O", 0.4949, 0.4598, 0.5549], ["O", 0.5637, 0.384, 0.8267], ["O", 0.5256, 0.7736, 0.6904], ["Si", 0.4437, 0.7729, 0.6393], ["Sr", 0.7362, 0.8528, 0.5891], ["O", 0.0796, 0.5159, 0.7983], ["Sr", 0.0498, 0.1865, 0.5592], ["Sr", 0.4545, 0.7475, 0.2488], ["O", 0.54, 0.5134, 0.651], ["Sr", 0.2666, 0.5547, 0.3536], ["O", 0.7707, 0.2129, 0.2735], ["Sr", 0.3593, 0.1733, 0.541], ["O", 0.9875, 0.2379, 0.7929], ["O", 0.6846, 0.7087, 0.3942], ["Sr", 0.6065, 0.8481, 0.8621], ["Si", 0.1577, 0.0435, 0.441], ["O", 0.5599, 0.9754, 0.2051], ["Sr", 0.691, 0.4606, 0.4997], ["Sr", 0.4358, 0.233, 0.3751], ["O", 0.1152, 0.6487, 0.3733], ["Sr", 0.3743, 0.6377, 0.5], ["O", 0.6992, 0.0935, 0.8076], ["O", 0.84, 0.0816, 0.4098], ["Sr", 0.5041, 0.0419, 0.289], ["Sr", 0.493, 0.3366, 0.7137], ["O", 0.5995, 0.4483, 0.4206], ["Sr", 0.465, 0.0577, 0.8313], ["O", 0.8022, 0.0419, 0.5326], ["Sr", 0.0348, 0.138, 0.6917], ["Sr", 0.7998, 0.0445, 0.2239], ["Si", 0.4349, 0.4929, 0.605], ["O", 0.0015, 0.8563, 0.2987], ["O", 0.9318, 0.5259, 0.6631], ["O", 0.168, 0.9894, 0.5897], ["Sr", 0.8233, 0.4861, 0.8145], ["Sr", 0.0797, 0.6872, 0.2896], ["O", 0.2802, 0.717, 0.6522], ["Sr", 0.6069, 0.0326, 0.7153], ["O", 0.9523, 0.5171, 0.2189], ["O", 0.061, 0.1567, 0.2464], ["Sr", 0.0999, 0.8231, 0.6575], ["Sr", 0.1719, 0.0176, 0.2427], ["Si", 0.5741, 0.5363, 0.8199], ["O", 0.1568, 0.6664, 0.489], ["Si", 0.248, 0.0557, 0.758], ["Sr", 0.8104, 0.8897, 0.4651], ["O", 0.1257, 0.4011, 0.7181], ["O", 0.7458, 0.5001, 0.7297], ["O", 0.5053, 0.8492, 0.4571], ["O", 0.734, 0.6633, 0.8092], ["O", 0.863, 0.9958, 0.8411], ["O", 0.596, 0.5439, 0.2292], ["O", 0.4526, 0.6595, 0.5976], ["O", 0.9448, 0.5378, 0.5518], ["Sr", 0.7124, 0.3848, 0.2461], ["Sr", 0.0561, 0.8119, 0.5266], ["O", 0.5972, 0.2292, 0.5311], ["Sr", 0.3624, 0.3776, 0.2638], ["O", 0.7021, 0.8816, 0.2871], ["O", 0.0016, 0.6855, 0.8682], ["Sr", 0.247, 0.2959, 0.8197], ["Si", 0.8381, 0.0804, 0.7971], ["Si", 0.5446, 0.5495, 0.3969], ["O", 0.2678, 0.5288, 0.2644], ["O", 0.4015, 0.187, 0.2823], ["Sr", 0.3285, 0.6369, 0.7446], ["O", 0.6782, 0.2822, 0.6712], ["O", 0.2644, 0.4679, 0.8829], ["Sr", 0.7686, 0.5665, 0.6073], ["O", 0.409, 0.536, 0.4268], ["O", 0.0542, 0.325, 0.3461], ["O", 0.9338, 0.2074, 0.6303], ["O", 0.8031, 0.721, 0.5318], ["O", 0.2706, 0.8575, 0.2332], ["Si", 0.0217, 0.5113, 0.5032], ["Sr", 0.8219, 0.3001, 0.3594], ["Sr", 0.2273, 0.6749, 0.8684], ["Sr", 0.6504, 0.0977, 0.4674], ["O", 0.4094, 0.8068, 0.8083], ["Si", 0.0202, 0.383, 0.7618], ["Sr", 0.035, 0.358, 0.2556], ["O", 0.5418, 0.9307, 0.6187], ["O", 0.089, 0.4109, 0.5177], ["H", 0.9886, 0.556, 0.1869], ["H", 0.2771, 0.8432, 0.1984], ["H", 0.6106, 0.5665, 0.1946], ["H", 0.5008, 0.9897, 0.1827], ["H", 0.2385, 0.4325, 0.9162], ["H", 0.9741, 0.6865, 0.9022], ["H", 0.4256, 0.5393, 0.8798], ["H", 0.4539, 0.9459, 0.9333]]}, "structure_after_r2scan": {"lattice_angstrom": [[11.0, 0.0, 0.0], [-5.5, 9.526, 0.0], [0.0, 0.0, 26.94]], "sites_fractional": [["Mo", 0.1152, 0.5861, 0.0506], ["S", 0.7829, 0.2531, 0.9924], ["S", 0.7814, 0.2526, 0.1085], ["Mo", 0.2828, 0.9206, 0.0502], ["S", 0.9492, 0.5862, 0.9924], ["S", 0.9477, 0.5877, 0.1072], ["Mo", 0.1167, 0.0876, 0.0506], ["S", 0.7823, 0.7528, 0.9916], ["S", 0.7834, 0.7543, 0.1077], ["Mo", 0.2827, 0.4204, 0.0513], ["S", 0.9508, 0.0882, 0.9924], ["S", 0.9486, 0.0857, 0.1081], ["Mo", 0.4502, 0.7534, 0.0504], ["S", 0.1158, 0.4196, 0.9934], ["S", 0.1152, 0.4199, 0.109], ["Mo", 0.4492, 0.2539, 0.0503], ["S", 0.1168, 0.9217, 0.9922], ["S", 0.1159, 0.9201, 0.1081], ["Mo", 0.6164, 0.5869, 0.0502], ["S", 0.2826, 0.2549, 0.9927], ["S", 0.2833, 0.2534, 0.1089], ["Mo", 0.7832, 0.9199, 0.0494], ["S", 0.4487, 0.5861, 0.9931], ["S", 0.4506, 0.5876, 0.1087], ["Mo", 0.6162, 0.0864, 0.0501], ["S", 0.2817, 0.7518, 0.9929], ["S", 0.2829, 0.7535, 0.1081], ["Mo", 0.7819, 0.4193, 0.0501], ["S", 0.4496, 0.0882, 0.9926], ["S", 0.4497, 0.0871, 0.1077], ["Mo", 0.9494, 0.7544, 0.0497], ["S", 0.6157, 0.4201, 0.9922], ["S", 0.616, 0.4197, 0.1081], ["Mo", 0.9489, 0.2532, 0.0507], ["S", 0.6162, 0.9194, 0.992], ["S", 0.6182, 0.9204, 0.1075], ["Si", 0.7814, 0.3874, 0.6955], ["Sr", 0.9288, 0.6627, 0.4005], ["O", 0.4001, 0.8427, 0.3278], ["O", 0.2826, 0.3955, 0.6103], ["O", 0.0649, 0.9021, 0.4374], ["O", 0.1145, 0.1209, 0.49], ["O", 0.8073, 0.996, 0.7539], ["O", 0.4374, 0.9191, 0.8897], ["Sr", 0.6304, 0.9251, 0.3708], ["Sr", 0.7215, 0.1858, 0.5979], ["O", 0.2389, 0.1945, 0.7446], ["O", 0.5372, 0.5939, 0.8735], ["O", 0.2385, 0.0844, 0.8311], ["Sr", 0.3149, 0.8784, 0.417], ["O", 0.9291, 0.4709, 0.4592], ["Sr", 0.0055, 0.096, 0.3361], ["O", 0.3299, 0.0925, 0.4595], ["O", 0.89, 0.8197, 0.6575], ["O", 0.5934, 0.1511, 0.3787], ["Sr", 0.7693, 0.7272, 0.2997], ["Sr", 0.9767, 0.8838, 0.8327], ["O", 0.5235, 0.5287, 0.342], ["Sr", 0.7119, 0.7273, 0.7193], ["O", 0.8557, 0.5509, 0.3178], ["O", 0.1935, 0.1685, 0.3967], ["Sr", 0.1044, 0.4828, 0.621], ["O", 0.3996, 0.0814, 0.7575], ["O", 0.1099, 0.917, 0.7533], ["O", 0.8619, 0.3502, 0.7405], ["O", 0.465, 0.5005, 0.7802], ["Sr", 0.0695, 0.2966, 0.4389], ["O", 0.5249, 0.4757, 0.5612], ["O", 0.5963, 0.3976, 0.8335], ["O", 0.5414, 0.7904, 0.6838], ["Si", 0.4524, 0.7859, 0.6342], ["Sr", 0.765, 0.9037, 0.5949], ["O", 0.0934, 0.5273, 0.787], ["Sr", 0.0667, 0.2046, 0.5633], ["Sr", 0.4538, 0.787, 0.2462], ["O", 0.5396, 0.5316, 0.6567], ["Sr", 0.2984, 0.5811, 0.3564], ["O", 0.7976, 0.2468, 0.2762], ["Sr", 0.3864, 0.2027, 0.5458], ["O", 0.9894, 0.2481, 0.7908], ["O", 0.7191, 0.7483, 0.3931], ["Sr", 0.6041, 0.8515, 0.8549], ["Si", 0.1763, 0.0706, 0.4441], ["O", 0.5762, 0.0321, 0.2034], ["Sr", 0.7191, 0.4904, 0.5041], ["Sr", 0.4547, 0.2681, 0.3807], ["O", 0.1409, 0.6722, 0.3735], ["Sr", 0.399, 0.6751, 0.5005], ["O", 0.7035, 0.1137, 0.8135], ["O", 0.8541, 0.1063, 0.4078], ["Sr", 0.5281, 0.0875, 0.2921], ["Sr", 0.4799, 0.3324, 0.7127], ["O", 0.6435, 0.4902, 0.4217], ["Sr", 0.4984, 0.1358, 0.8423], ["O", 0.8185, 0.0742, 0.5288], ["Sr", 0.0149, 0.1103, 0.6968], ["Sr", 0.8065, 0.0732, 0.2249], ["Si", 0.4479, 0.5095, 0.6061], ["O", 0.0219, 0.8908, 0.2996], ["O", 0.8825, 0.4565, 0.6485], ["O", 0.1932, 0.02, 0.5958], ["Sr", 0.8456, 0.5117, 0.8058], ["Sr", 0.1089, 0.7281, 0.292], ["O", 0.2882, 0.7238, 0.6509], ["Sr", 0.5746, 0.0046, 0.7303], ["O", 0.0095, 0.5543, 0.219], ["O", 0.0575, 0.1717, 0.2453], ["Sr", 0.135, 0.866, 0.6631], ["Sr", 0.1859, 0.0509, 0.2422], ["Si", 0.5838, 0.5373, 0.8234], ["O", 0.181, 0.6978, 0.4888], ["Si", 0.2467, 0.0633, 0.7705], ["Sr", 0.8352, 0.9196, 0.4674], ["O", 0.1176, 0.3917, 0.7096], ["O", 0.7436, 0.4988, 0.7215], ["O", 0.5172, 0.8795, 0.4532], ["O", 0.7379, 0.672, 0.8094], ["O", 0.8702, 0.0231, 0.8497], ["O", 0.6472, 0.5691, 0.2253], ["O", 0.4609, 0.6696, 0.5945], ["O", 0.9685, 0.58, 0.5511], ["Sr", 0.7692, 0.4305, 0.2424], ["Sr", 0.0778, 0.8447, 0.5302], ["O", 0.6203, 0.2564, 0.5335], ["Sr", 0.4187, 0.424, 0.2644], ["O", 0.6919, 0.8957, 0.2833], ["O", 0.0099, 0.6941, 0.8662], ["Sr", 0.233, 0.3093, 0.8227], ["Si", 0.8395, 0.0958, 0.8029], ["Si", 0.5833, 0.5879, 0.3983], ["O", 0.3061, 0.5555, 0.2667], ["O", 0.4017, 0.2085, 0.2874], ["Sr", 0.3447, 0.6145, 0.7329], ["O", 0.6398, 0.2423, 0.682], ["O", 0.2736, 0.5098, 0.8783], ["Sr", 0.784, 0.6012, 0.6119], ["O", 0.4494, 0.5747, 0.4292], ["O", 0.0803, 0.3563, 0.3511], ["O", 0.9132, 0.1548, 0.6306], ["O", 0.8267, 0.7608, 0.5369], ["O", 0.2804, 0.8846, 0.2247], ["Si", 0.045, 0.5453, 0.5046], ["Sr", 0.8432, 0.3309, 0.3618], ["Sr", 0.2409, 0.7077, 0.847], ["Sr", 0.6694, 0.1243, 0.4705], ["O", 0.4387, 0.8003, 0.7912], ["Si", 0.0208, 0.3855, 0.7546], ["Sr", 0.0681, 0.3866, 0.2615], ["O", 0.5372, 0.937, 0.6087], ["O", 0.106, 0.4419, 0.5231], ["H", 0.0616, 0.6026, 0.19], ["H", 0.252, 0.8481, 0.1915], ["H", 0.6605, 0.6084, 0.1925], ["H", 0.485, 0.0151, 0.1934], ["H", 0.2363, 0.4808, 0.9113], ["H", 0.9833, 0.6696, 0.9005], ["H", 0.4333, 0.5561, 0.8792], ["H", 0.4263, 0.9284, 0.9246]]}, "definitions": "The barrier for holes is the channel's valence edge less the insulator's, and that for electrons is the insulator's conduction edge less the channel's. By our own rule, the glass's valence edge passes over one filled level for every 20 anions, which in oxides usually puts it 0.2 to 0.7 eV under the highest, and with nitrogen can put it further. Its conduction edge passes over up to as many empty levels that are spread over fewer than ten atoms.", "notes_on_the_results": {"why_null": "Most of this design's stacks have no gap, so charge can cross their interfaces and pin the line-up. The mean barriers are left null, as are those of each stack with no gap."}, "run_times": ["r²SCAN and HSE06 on the channel in our DFT code, 2 runs (3 to 12 atoms): 8 to 30 s each on 16 vCPUs (AMD EPYC, Intel Xeon).", "melt, quench and vibrations of the glass with PET-MAD, 6 runs (99 atoms): 1,245 to 2,985 s each on 4 vCPUs (AMD EPYC).", "r²SCAN relaxation of the glass in our DFT code, 6 runs (99 atoms): 154 to 745 s each on 16 vCPUs (AMD EPYC, Intel Xeon).", "levels of the glass in our DFT code, once with HSE06 and twice with dielectric-dependent PBE0, 6 runs (99 atoms): 181 to 401 s each on 16 vCPUs (AMD EPYC, Intel Xeon).", "melt and quench of the film with PET-MAD, 16 runs (122 atoms): 2,081 to 2,317 s each on 4 vCPUs (AMD EPYC).", "relaxation of the sheet on the film with PET-MAD and D3, 16 runs (158 atoms): 270 to 605 s each on 4 vCPUs (AMD EPYC, Intel Xeon).", "r²SCAN+rVV10 relaxation of the stack in our DFT code, 16 runs (158 atoms): 66 to 121 s each on 16 vCPUs (AMD EPYC, Intel Xeon)."]}